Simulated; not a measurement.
{"formula": "Gd10S19", "space_group": "P4_2/n", "property": "Mössbauer parameters", "of": {"nucleus": "155Gd"}, "method": {"name": "r²SCAN", "program": "dft", "known_error": "In our tests its isomer shifts missed 17 measured ones by 0.02 mm/s on average, of a range of 0.7."}, "notes": ["The parameters are for atoms at rest. Velocities are for the γ ray of 86.5 keV. The coupling is eQVzz, for the ground level's tabulated quadrupole moment Q of +1270 mb (Stone, IAEA, INDC(NDS)-0833, 2021). A site's number counts its element's sites in the structure's order.", "The isomer shift is against a source in SmPd₃, from the density at the nucleus by a straight line that is fitted to the measured shifts of 17 sites. Thirteen of those sites are in closely related silicides, and none is in an oxide. In our tests on three metals, Vzz was 0.4 to 1.6 times the measured one.", "Spin–orbit coupling is left out, which can move the gradients at and beside Gd. In our tests it moved some heavy elements' by next to nothing, and Bi's in Bi₂Se₃ by over half.", "The gradients are those of the magnetic state, whose order, uneven filling of the orbitals or slight distortion can give a site a gradient or an asymmetry that the structure's symmetry forbids.", "The remaining notes are on the crystal's structure and ground state.", "r²SCAN can choose the wrong magnetic order, or give one to a crystal that really has none."], "caution": "The crystal's structure or ground state is in some doubt; see the notes after the results.", "structure": {"origin_choice": 2, "cell": {"a": 8.756, "c": 15.886}, "sites": [["Gd", "4e", 0.75, 0.25, 0.1148], ["Gd", "8g", 0.0411, 0.1517, 0.3781], ["Gd", "8g", 0.0548, 0.1456, 0.8969], ["S", "2a", 0.25, 0.25, 0.25], ["S", "4e", 0.75, 0.25, 0.4349], ["S", "8g", 0.0293, 0.6953, 0.2505], ["S", "8g", 0.0484, 0.1516, 0.0729], ["S", "8g", 0.0538, 0.1487, 0.5619], ["S", "8g", 0.0744, 0.6138, 0.7499]], "relaxed_in": "r²SCAN", "starting_structure": "a calculated one from the Materials Project"}, "values": {"sites": {"Gd1": {"isomer_shift_mm_per_s": 0.62, "quadrupole_coupling_mm_per_s": 1.83, "Vzz_1e21_V_per_m2": 4.15, "asymmetry": 0.4, "Vzz_axis": "at right angles to c"}, "Gd2": {"isomer_shift_mm_per_s": 0.61, "quadrupole_coupling_mm_per_s": -3.51, "Vzz_1e21_V_per_m2": -7.97, "asymmetry": 0.55, "Vzz_axis": "at 35° to its shortest bond (to S)"}, "Gd3": {"isomer_shift_mm_per_s": 0.57, "quadrupole_coupling_mm_per_s": 3.67, "Vzz_1e21_V_per_m2": 8.33, "asymmetry": 0.6, "Vzz_axis": "at 51° to its shortest bond (to S)"}}, "mean_isomer_shift_mm_per_s": 0.6}, "ground_state": {"method": "r²SCAN", "program": "dft", "energy_above_hull_meV_per_atom": 0, "magnetic_order": "antiferromagnetic", "kind_of_order_is_decided_in_this_method": false}, "notes_on_the_results": {"notes": ["No hyperfine field is given, since in our tests at Eu and Gd its contact part was 3 to 8 times the whole measured field.", "The remaining notes are on the crystal's structure and ground state.", "The magnetic order is undecided, since the lowest states are too close to rank with confidence.", "The gap depends on the order: in r²SCAN and on the same k-points, another state, with a net moment of 14.0 μB per formula unit, has a gap that is 0.07 eV narrower.", "At its size, the gap in r²SCAN is typically 20 to 40% too narrow, by our tests, and can be under half the real one."]}, "run_times": {"this_property": ["r²SCAN single point with electric field gradients (58 atoms, 36 k-points, spin-polarised): 6.9 min on 16 vCPUs (Intel Xeon)."]}}